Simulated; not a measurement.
{"formula": "Mg2ScWO6", "space_group": "P1", "property": "refractive index and optical absorption", "method": {"name": "r²SCAN+U by independent particles, moved to HSE06's gap, without excitons, local fields, phonons or spin–orbit coupling", "program": "dft", "known_error": "We have no test on magnets, and in our tests on 54 other crystals with direct gaps over 1.2 eV, it missed the refractive index measured below the gap by 3% on average."}, "notes": ["Those differ slightly, which adds to the error of any difference between the runs, and can by itself fail a check.", "In a magnet one shift for all transitions is crude, and those within an ion's own shell, which colour many such crystals, are missing. If p, d or f levels of W form a band edge, spin–orbit coupling mixes them, which can brighten a weak or forbidden transition, though not one that parity forbids, and can shrink the spread between polarisations.", "Spin–orbit coupling, which is left out, may change the gap and this spectrum.", "The onsets share the error of HSE06's gap. In our one test on a magnet of a 4d or 5d metal HSE06's gap was about 2 eV wider than the measured one, and in 44 magnetic insulators of 3d metals it missed by 0.7 eV on average.", "The remaining notes are on the crystal's structure and ground state.", "The gap in r²SCAN+U may be too narrow, but a U on Mo or W can also open a gap in a crystal that is really a metal.", "The magnetic orders were compared without spin–orbit coupling, which is strong on W, and can change which is lowest.", "r²SCAN+U can choose the wrong magnetic order, or give one to a crystal that really has none.", "A U can give moments to a compound with one d electron that really has none, as it does the metal SrVO₃, and VO₂, whose ions really pair."], "caution": "Some of these results are doubtful; see the notes after them.", "structure": {"cell": {"a": 5.166, "b": 5.197, "c": 5.532, "alpha": 62.14, "beta": 62.84, "gamma": 60.59}, "sites": [["Mg", "1a", 0, 0, 0], ["Mg", "1a", 0.5027, 0.4853, 0.504], ["Sc", "1a", 0.2915, 0.2808, 0.1383], ["W", "1a", 0.7934, 0.7929, 0.6193], ["O", "1a", 0.056, 0.696, 0.818], ["O", "1a", 0.1793, 0.5836, 0.3327], ["O", "1a", 0.4081, 0.0714, 0.8177], ["O", "1a", 0.5933, 0.8849, 0.3381], ["O", "1a", 0.683, 0.4103, 0.8231], ["O", "1a", 0.8912, 0.1808, 0.3277]], "relaxed_in": "r²SCAN+U (U = 3 eV on W)", "starting_structure": "a calculated one from the Alexandria database"}, "values": {"refractive_index_at_long_wavelengths": 2.1, "electronic_permittivity": 4.42, "refractive_index_at_589_nm": 2.12, "refractive_index_at_589_nm_by_polarisation": {"at 60° from c": 2.08, "at 35° from b": 2.12, "at 20° from a": 2.18}, "birefringence_at_long_wavelengths": 0.047, "birefringence_at_589_nm": 0.1, "abbe_number": null, "onset_of_direct_absorption_at_1_per_μm_eV": 1.83, "onset_above_band_gap_eV": 0.08, "onset_of_direct_absorption_at_10_per_μm_eV": 4.46, "direct_absorption_at_589_nm_per_μm": 2.4, "efficiency_of_an_ideal_solar_cell_0.5_μm_thick_by_direct_absorption_percent": 17.3}, "ground_state": {"method": "r²SCAN+U", "program": "dft", "energy_above_hull_meV_per_atom": 57, "magnetic_order": "antiferromagnetic"}, "notes_on_the_results": {"notes": ["Every transition is moved down by 0.04 eV, which makes the least direct gap 1.77 eV, as in HSE06. The band gap in HSE06 is 1.75 eV, and without phonons nothing is absorbed between the two.", "The transition across r²SCAN+U's least direct gap is weak: its Kane energy 2|p|²/m is 0.04 eV, as a mean over polarisations. No transition at that point up to 3.0 eV higher has a mean Kane energy of 1 eV.", "Some polarisation reaches 1 per μm at 1.79 eV, and at 1.88 eV all of them do, a spread of 0.08 eV. The first polarisation lies at 34° from b and the last at 19° from a, 77° apart.", "Up to 9 eV, the mean ε₂, smoothed, has 5 peaks, of which the lowest in energy and the most prominent are 0.51 at 2.0 eV, 4.5 at 5.6 eV, 4.6 at 6.5 eV and 5.1 at 8.6 eV.", "Light of 589 nm lies above the direct gap, so the index there is the real part of a complex one, which we haven't tested and which can change fast with the wavelength. The mean index doesn't rise from 656 nm to 486, where it is 2.23 and 2.18, so it has no Abbe number.", "Sunlight (AM1.5G) offers 21.1 mA/cm² above the band gap of 1.75 eV, of which a film 500 nm thick on a mirror, with no reflection at its front, absorbs 13.1. With only the radiative loss of a perfect absorber with that gap, a film's efficiency would be 17.3%.", "HSE06 can hold up moments and open a false gap in a compound of a 4d or 5d metal that is really a metal, as many ruthenates and molybdates are.", "The remaining notes are on the crystal's structure and ground state.", "The lowest calculated mixture of competing phases rests on the fitted energy of W, with which that metal's compounds are usually off by 0.1 eV for each of its atoms, and seldom by over 0.3. Alloys and other metal-rich compounds of W are left out in r²SCAN+U, and one of them might lower the mixture."]}, "run_times": {"this_property": ["HSE06 single point with band energies (20 atoms, 32 k-points, bands at 2 k-points, spin-polarised): 68 s on 16 vCPUs (AMD EPYC).", "PBEsol+U single point, 2 runs (20 atoms, 12 k-points, spin-polarised): 8 to 10 s each on 4 vCPUs (AMD EPYC).", "PBEsol+U search for the lowest filling of the orbitals (20 atoms, 12 k-points, spin-polarised, light settings): 44 s on 4 vCPUs (AMD EPYC).", "HSE06 single point with band energies (20 atoms, 32 k-points, bands at 2 k-points, spin-polarised): 4.2 min on 16 vCPUs (AMD EPYC).", "r²SCAN+U single point with independent-particle optics, 2 runs (20 atoms, 196 k-points, spin-polarised): 2.0 min (1 k-point for the optics, 48 empty bands) and 36 min (72 empty bands) on 16 vCPUs (AMD EPYC).", "Together these used 12 vCPU-hours."]}}